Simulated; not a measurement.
{"formula": "K3Pt2O4", "space_group": "Cmcm", "property": "electronic permittivity and Born charges", "method": {"name": "HSE06 perturbation theory, with the ions held, on the structure from r²SCAN, in its magnetic order", "program": "dft", "known_error": "In our tests of HSE06 on 15 magnetic insulators, beside four in which it gave no value or didn't finish, the electronic permittivity was typically 6% from the measured one, and no crystal's mean error was much over 10%, except in two compounds of Eu, whose values were 20 and 51% too high, but no tested crystal had a moment on a 4d or 5d metal."}, "notes": ["The indices and the reflectance, at normal incidence, hold well below the gap and above the vibrations, and the polarisability is by Clausius and Mossotti's relation. A single permittivity is a mean over directions, and the single index and the reflectance follow from the mean electronic permittivity. The principal indices are listed lowest first, and the birefringence is their spread.", "Tensors have x along a and y in the plane of a and b, and a Born tensor is that of the atom at its site's listed position, with a row for each direction of the field. An element's sites are numbered in the structure's order.", "The structure's stability wasn't tested in HSE06.", "The remaining notes are on the crystal's structure and ground state.", "The ground state's two gaps alone don't show whether spin–orbit coupling has inverted the bands.", "r²SCAN can choose the wrong magnetic order, or give one to a crystal that really has none."], "caution": "Some of these results are doubtful; see the notes after them.", "values": {"electronic_permittivity": 9.13, "refractive_index": 3.02, "principal_refractive_indices": [1.728, 1.776, 4.611], "birefringence": 2.883, "reflectance_below_the_gap": 0.253, "electronic_polarisability_Å3_per_formula_unit": 28.2, "electronic_permittivity_tensor": [[3.16, 0, 0], [0, 2.99, 0], [0, 0, 21.3]], "born_charges_e": [{"site": "K1", "mean": 1.53, "tensor": [[1.53, 0, 0], [0, 1.21, 0], [0, 0, 1.86]]}, {"site": "K2", "mean": 1.06, "tensor": [[1.34, 0, 0], [0, 1.39, -0.38], [0, -0.11, 0.45]]}, {"site": "Pt1", "mean": 0.65, "tensor": [[1.79, 0, 0], [0, -0.29, -1.08], [0, -3.8, 0.44]]}, {"site": "Pt2", "mean": 1.88, "tensor": [[1.1, 0, 0], [0, -1.06, 0], [0, 0, 5.61]]}, {"site": "O", "mean": -1.54, "tensor": [[-1.77, -0.33, -0.02], [-0.44, -0.66, 0.12], [-3.21, -1.46, -2.2]]}]}, "structure": {"cell": {"a": 6.06, "b": 9.278, "c": 11.522}, "sites": [["K", "4c", 0, 0.2825, 0.25], ["K", "8f", 0, 0.354, 0.5666], ["Pt", "4a", 0, 0, 0], ["Pt", "4c", 0, 0.9163, 0.25], ["O", "16h", 0.2094, 0.0878, 0.6139]], "relaxed_in": "r²SCAN", "starting_structure": "a measured one from the Crystallography Open Database"}, "ground_state": {"method": "r²SCAN", "program": "dft", "energy_above_hull_meV_per_atom": 0, "magnetic_order": "ferromagnetic", "kind_of_order_is_decided_in_this_method": false}, "notes_on_the_results": {"notes": ["Those differ slightly, which adds to the error of any difference between the runs, and can by itself fail a check.", "The field's first k-mesh was too coarse, so HSE06's response is from a finer one.", "Where the gap without exact exchange is narrow or closed, as it is here, HSE06's electronic permittivity can be far off.", "Spin–orbit coupling may invert the bands, and these values, which leave it out, could then be far off.", "The remaining notes are on the crystal's structure and ground state.", "The magnetic order is undecided, since the lowest states are too close to rank with confidence.", "In r²SCAN, a gap as narrow as this crystal's is often half the real one, or less."]}, "run_times": {"this_property": ["HSE06 single point (18 atoms, 24 k-points, spin-polarised): 34 s on 16 vCPUs (AMD EPYC).", "HSE06 DFPT permittivity and Born charges with their ground state (18 atoms, 24 k-points, spin-polarised): 33 min on 32 vCPUs (AMD EPYC).", "PBEsol+U single point, 4 runs (18 atoms, spin-polarised): from 11 s (18 k-points, light settings) to 24 s (32 k-points) on 4 vCPUs (AMD EPYC), summing to 64 s.", "PBEsol+U single point (18 atoms, 288 k-points, spin-polarised): 19 s on 16 vCPUs (AMD EPYC).", "PBEsol+U search for the lowest filling of the orbitals, 2 runs (18 atoms, 12 k-points, spin-polarised, light settings): 11 to 24 s each on 4 vCPUs (AMD EPYC).", "PBEsol+U single point with band energies, 4 runs (18 atoms, 288 k-points, spin-polarised): from 20 s (bands at 10 k-points) to 42 s (bands at 147 k-points) on 16 vCPUs (AMD EPYC), summing to 1.9 min.", "HSE06 DFPT permittivity and Born charges with their ground state (18 atoms, 147 k-points, further k-points of its own for the field's response, spin-polarised): 28 min on 32 vCPUs (AMD EPYC).", "Together these used 34 vCPU-hours."]}}